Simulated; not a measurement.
{"formula": "Cu4ZnSi", "space_group": "Cmcm", "property": "plasma frequency and Fermi velocity", "method": {"name": "r²SCAN", "program": "The DFT code and BoltzTraP2 26.3.1", "known_error": "In our tests on 28 metals, its plasma frequencies missed the measured ones by 13% in the median and were mostly too high, most of all in the magnets Fe and FeSn, at 1.7 and 2.6 times the measured."}, "notes": ["BoltzTraP2 interpolated the bands from 1610 irreducible k-points. The sums over the Fermi surface are at 300 K, without spin–orbit coupling. The plasma frequency is Drude's, unscreened. All electrons are taken to have one mean free path λ, which isn't calculated. Correlations that make electrons heavier are left out."], "values": {"plasma_frequency_eV": 6.72, "rms_fermi_velocity_1e5_m_per_s": 8.22, "resistivity_times_mean_free_path_1e-16_ohm_m2": 9.65, "lowest_plasma_frequency_eV": 5.69, "highest_plasma_frequency_eV": 7.36, "resistivity_times_mean_free_path_along_best_axis_1e-16_ohm_m2": 8.29, "resistivity_times_mean_free_path_along_worst_axis_1e-16_ohm_m2": 14.1}, "structure": {"cell": {"a": 3.614, "b": 17.184, "c": 4.929}, "sites": [["Cu", "4a", 0, 0, 0], ["Cu", "4c", 0, 0.4258, 0.25], ["Cu", "8f", 0, 0.1469, 0.0018], ["Zn", "4c", 0, 0.273, 0.25], ["Si", "4c", 0, 0.5789, 0.25]], "relaxed_in": "r²SCAN", "starting_structure": "a calculated one from the Alexandria database"}, "ground_state": {"method": "r²SCAN", "program": "dft", "energy_above_hull_meV_per_atom": 99, "magnetic_order": "none"}, "notes_on_the_results": {"notes": ["The plasma frequency is 7.36 eV along a, 7.00 along c and 5.69 along b, with a root mean square of 6.72. On their own k-mesh, these sums have 0.33 states per eV and atom at the Fermi level.", "The resistivity times λ is 8.29 × 10⁻¹⁶ Ω m² along a, 8.40 along c and 14.1 along b, with a harmonic mean of 9.65."]}, "run_times": {"this_property": ["r²SCAN single point with band energies, 8 runs (12 atoms, 336 k-points): from 9 s (bands at 98 k-points) to 41 s (bands at 320 k-points) on 16 vCPUs, summing to 2.8 min.", "BoltzTraP2, band interpolation and Boltzmann transport, 4 runs (12 atoms, 8 bands): from 13 s (98 irreducible k-points) to 26 s (1,610 irreducible k-points) on 4 vCPUs (Intel Xeon), summing to 76 s.", "Together these used 50 vCPU-minutes."]}}